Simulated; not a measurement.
{"formula": "BaPtCu2", "space_group": "R3m", "property": "relaxed structure and formation energy", "method": {"name": "r²SCAN", "program": "our DFT code", "known_error": "On alloys and other crystals with few anions or none in our tests, it missed measured formation enthalpies by 0.05 eV per atom and volumes by 1.5% on average. Its competing phases and elements may have used any of our builds. Put on one zero, their energies agreed within 0.13 meV per atom in nine of ten, but about one magnetic run in fifty ended in another state."}, "notes": ["A learned potential took the relaxation's first steps, and DFT finished it. No distortion of lower symmetry was looked for, except any that an order of spins or orbitals brings, so the crystal may be unstable against one.", "The values with spin–orbit coupling rest on a further run, with no atom moved. All the others leave it out. In our tests on six compounds, our DFT code and VASP differed by 0.01 eV per atom on average in the coupling's effect on the formation energy.", "The hull is built from a list of measured and predicted phases of these elements, in the same method. Most of those were relaxed by a learned potential and then loosely by DFT, which in a few left the potential's cell as it was.", "In our tests the cohesive energies of 22 transition metals missed by 0.4 eV per atom on average, and a compound carries its elements' errors in proportion.", "The states at the Fermi level are averaged over about 0.1 eV.", "A label such as Cu1 counts that element's sites, in the structure's order.", "The formation energy is relative to bcc Ba, fcc Pt and fcc Cu.", "Our list of phases has no other structure of this formula, so none was compared."], "structure": {"cell": {"a": 4.351, "c": 16.334}, "sites": [["Ba", "3a", 0, 0, 0], ["Pt", "3a", 0, 0, 0.1898], ["Cu", "3a", 0, 0, 0.5051], ["Cu", "3a", 0, 0, 0.818]], "relaxed_in": "r²SCAN", "before_relaxation": {"source": "a calculated one from the Alexandria database", "space_group": "R3m", "cell": {"a": 4.402, "c": 16.443}, "sites": [["Ba", "3a", 0, 0, 0], ["Pt", "3a", 0, 0, 0.1916], ["Cu", "3a", 0, 0, 0.506], ["Cu", "3a", 0, 0, 0.8169]]}}, "values": {"formation_energy_eV_per_atom": -0.367, "energy_above_hull_meV_per_atom": 80, "cohesive_energy_eV_per_atom": 4.24, "band_gap_eV": 0.0, "states_at_fermi_level_per_eV_per_atom": 0.46, "unenhanced_sommerfeld_coefficient_mJ_per_K2_per_mol_of_atoms": 1.08, "density_g_per_cm3": 8.55, "volume_Å3_per_atom": 22.31, "magnetic_order": "none", "formation_energy_with_spin_orbit_eV_per_atom": -0.35, "band_gap_with_spin_orbit_eV": 0.0, "states_at_fermi_level_with_spin_orbit_per_eV_per_atom": 0.46, "dimensions_of_bonding": 3, "is_polar": true, "nearest_neighbours_Å": {"Cu–Cu": 2.53, "Pt–Cu": 2.53, "Ba–Cu": 2.97}, "neighbours": {"Ba": "10 Cu (1 at 2.97 and 9 at 3.52 to 3.77 Å) and 4 Pt (1 at 3.10 and 3 at 3.44 Å)", "Pt": "6 Cu (3 at 2.53 and 3 at 2.59 Å) and 4 Ba (1 at 3.10 and 3 at 3.44 Å)", "Cu1": "3 Pt at 2.53 Å, 3 Cu at 2.53 Å and 6 Ba (3 at 3.64 and 3 at 3.77 Å) [icosahedron]", "Cu2": "3 Cu at 2.53 Å, 3 Pt at 2.59 Å and 4 Ba (1 at 2.97 and 3 at 3.52 Å)"}, "lowest_mixture_of_other_formulas": [{"formula": "BaPt", "space_group": "P6_3/mmc", "share_of_atoms": 0.5, "formation_energy_eV_per_atom": -0.893, "structure_is_from": "the Materials Project"}, {"formula": "Cu", "share_of_atoms": 0.5}], "energy_above_that_mixture_meV_per_atom": 80}, "notes_on_the_results": {"notes": ["No lower state came from starting with parallel or opposed spins."]}, "run_times": {"relaxation_and_ground_state": ["The learned potential PET-MAD, first guess at the structure, which DFT may not use (4 atoms): 8 s on 4 vCPUs (AMD EPYC).", "Our DFT code, r²SCAN single point, 7 runs: from 8 s (4 atoms, 108 k-points, spin-polarised) to 25 s (4 atoms, 432 k-points, spin-polarised, light settings) on 4 vCPUs, summing to 97 s.", "Our DFT code, r²SCAN single point, 2 runs (8 atoms, spin-polarised, light settings): 16 s (216 k-points) and 16 s (256 k-points) on 16 vCPUs.", "Our DFT code, r²SCAN relaxation (4 atoms, 500 k-points, 5 steps): 18 s on 4 vCPUs (AMD EPYC).", "Our DFT code, r²SCAN relaxation (4 atoms, 2,560 k-points, 5 steps): 15 s on 16 vCPUs (AMD EPYC).", "Our DFT code, r²SCAN single point with band energies (4 atoms, 675 k-points, bands at 264 k-points): 25 s on 4 vCPUs (AMD EPYC).", "Our DFT code, r²SCAN single point with density of states (4 atoms, 2,000 k-points): 33 s on 4 vCPUs (Intel Xeon).", "Our DFT code, r²SCAN+SOC single point with density of states (4 atoms, 2,000 k-points): 55 s on 16 vCPUs (AMD EPYC).", "Together these used 39 vCPU-minutes."]}}